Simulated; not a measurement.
{"formula": "Zr2GaSi", "space_group": "P2_1/m", "property": "orbital make-up of the electronic states", "method": {"name": "r²SCAN, with Löwdin's projections of the states", "program": "our DFT code", "known_error": "In our tests on 61 crystals, our DFT code and VASP agreed within 0.05 eV on a centre and 1 point on a share nine times in ten, but another choice of orbitals often changes a share by 10 to 60% of itself, and typically moves a centre by 0.1 eV, or by 0.3 for an early metal's d and 0.7 for a metal's p."}, "notes": ["Our DFT code projects the states on free atoms' orbitals, made orthogonal by Löwdin's method, and our own script averages over energy, so counts and shares are approximate.", "A shell's centre is the mean energy of the middle 80% of its filled states, over all its element's atoms, and its marks are the means around their 10% and 90% points. Its count includes its share of the bonds, so a formally empty shell has one too.", "Energies are from the Fermi level, and states are counted down to −17 eV. A shell may have gaps between its marks, so its centre is a mean and needn't be a level. Weight in a distant band can pull a mark far out, and the centre too.", "Densities of states are of both spins, and are converged to about 5%, except beside narrow peaks and in dips. Those at the Fermi level are averaged over about 0.1 eV, so beside a steep edge they take in its tail.", "The rest of the states lies in shells that aren't named, such as most elements' outer s, or in no orbital, as between the atoms. Most metals' empty p shells aren't projected on, so their neighbours' counts and shares take in part of that weight."], "values": {"filled_shells": {"Zr 4d": {"electrons_per_atom": 3.1, "centre_eV": -1.88, "lower_mark_eV": -5.7, "upper_mark_eV": -0.4}, "Ga 4s": {"electrons_per_atom": 1.1, "centre_eV": -6.89, "lower_mark_eV": -9.8, "upper_mark_eV": -3.1}, "Ga 4p": {"electrons_per_atom": 2.4, "centre_eV": -2.8, "lower_mark_eV": -7.4, "upper_mark_eV": -1.0}, "Si 3p": {"electrons_per_atom": 2.9, "centre_eV": -3.14, "lower_mark_eV": -6.3, "upper_mark_eV": -1.5}}, "states_at_the_fermi_level_per_eV_per_atom": 0.4, "mean_states_per_eV_per_atom_in_ranges_from_the_fermi_level": {"−1.5 to 0 eV": 0.65, "−0.3 to 0 eV": 0.46, "0 to 0.3 eV": 0.39, "0 to 1.5 eV": 0.39}, "shares_at_the_fermi_level_percent": {"Zr 4d": 85, "Ga 4p": 6, "Si 3p": 4, "the rest": 5}, "states_at_the_fermi_level_per_eV_per_atom_of_its_element": {"Zr 4d": 0.68, "Ga 4s": 0.005, "Ga 4p": 0.092, "Si 3p": 0.06}}, "structure": {"cell": {"a": 5.399, "b": 3.798, "c": 7.659, "beta": 110.11}, "sites": [["Zr", "2e", 0.2047, 0.25, 0.424], ["Zr", "2e", 0.7231, 0.25, 0.9322], ["Ga", "2e", 0.6232, 0.25, 0.2907], ["Si", "2e", 0.1335, 0.25, 0.7909]], "relaxed_in": "r²SCAN", "starting_structure": "a calculated one from the Alexandria database"}, "ground_state": {"method": "r²SCAN", "program": "our DFT code", "energy_above_hull_meV_per_atom": 0, "magnetic_order": "none"}, "notes_on_the_results": {"notes": ["Within 1.5 eV of the Fermi level the density of states, per eV and atom and averaged over about 0.1 eV, is highest (0.86) at the lower end of that range. Within 1.5 eV of the Fermi level it is lowest (0.24) at +0.70 eV."]}, "run_times": {"this_property": ["Our DFT code, r²SCAN single point with density of states (8 atoms, 315 k-points, 1,989-point k-mesh for the density of states): 25 s on 16 vCPUs (AMD EPYC)."]}}